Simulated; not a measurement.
{"formula": "InI", "space_group": "Cmcm", "property": "an insulator's gap by GW with its levels iterated, and r²SCAN's screening held", "method": {"name": "evGW₀, starting from the crystal as relaxed in r²SCAN+rVV10", "program": "VASP 6.6.1; our DFT code", "as_run": ["evGW₀, by VASP on top of our DFT code's G₀W₀, on the structure that r²SCAN+rVV10 relaxed in our DFT code, without spin–orbit coupling or phonons. The levels in G are iterated, while the orbitals and the screening stay r²SCAN's."], "by_quantity": ["band gap, least direct gap: evGW₀"], "in_general": "The quasiparticle levels are put back into the Green's function until they reproduce themselves, while the orbitals and the screening stay r²SCAN's. That suits s and p semiconductors, and fails where r²SCAN's bands are poor. Spin–orbit coupling and phonons are left out. On nine simple solids it missed measured gaps, with phonons' effect removed, by 0.1 eV on average and 0.4 at worst. Our DFT code calculates the first step and VASP the further cycles. Our own scripts extrapolate the first step in plane waves and k-points, add the cycles' change, and interpolate onto denser bands."}, "notes": ["evGW₀, by VASP on top of our DFT code's G₀W₀, on the structure that r²SCAN+rVV10 relaxed in our DFT code, without spin–orbit coupling or phonons. The levels in G are iterated, while the orbitals and the screening stay r²SCAN's.", "Spin–orbit coupling on I and In can narrow the gap by tenths of an eV or more where their p or d states form a band edge, above all a degenerate one."], "values": {"band_gap_by_evGW₀_in_eV": 2.0, "least_direct_gap_by_evGW₀_in_eV": 2.16}, "structure": {"cell": {"a": 4.831, "b": 12.653, "c": 4.711}, "sites": [["In", "4c", 0, 0.0995, 0.25], ["I", "4c", 0, 0.353, 0.25]], "relaxed_in": "r²SCAN+rVV10", "starting_structure": "a measured one from the Crystallography Open Database"}, "notes_on_the_results": {"notes": ["Band gap by evGW₀: 2.00 eV, indirect, from a point near k = (0.42, 1, 0) to a point near k = (0, 1, 0.32). The least direct gap is 2.16 eV, at a point near k = (0, 1, 0.31). Here k is in the reciprocal axes of the conventional cell.", "Between the two edge states r²SCAN gives a gap of 1.26 eV, one step of GW from it gives 1.92 and evGW₀ gives 2.00.", "One step keeps only the share Z of the correction, 0.78 at the top and 0.79 at the bottom, and iterating the levels restores part of the rest.", "Convergence: the first step is our DFT code's, extrapolated in its k-mesh and basis, with a remainder that is fitted to higher cutoffs in small cells. What the cycles add to it is VASP's, on 36 k-points with the screening cut off at 100 eV. The numerical error is about ±0.09 eV, its largest part from the first step's extrapolations."], "on_the_method": {"caveats": ["The numerical error is about ±0.09 eV, its largest part from the first step's extrapolations."], "uncertainty_of_the_calculation": {"band gap": "0.09 eV"}}}, "run_times": {"this_calculation": ["Our DFT code, G₀W₀@r²SCAN quasiparticle energies with their ground state, 5 runs (4 atoms): from 16 s (2×2×2 k-mesh, 357 bands, 100 eV screening cutoff) to 6.4 min (2×2×2 k-mesh, 1,409 bands, 260 eV screening cutoff) on 4 vCPUs, summing to 13 min.", "Our DFT code, G₀W₀@r²SCAN quasiparticle energies with their ground state (4 atoms, 162 k-points, 357 bands, 100 eV screening cutoff): 14 min on 16 vCPUs (Intel Xeon).", "Our DFT code, r²SCAN+rVV10 single point with band energies, 2 runs (4 atoms, 75 k-points): 4 s (bands at 6 k-points) and 6 s (bands at 52 k-points) on 4 vCPUs."]}}